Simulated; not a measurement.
{"formula": "NiCoGaO4", "space_group": "P4_122", "property": "band gap", "method": {"name": "HSE06, without phonons or spin–orbit coupling", "program": "dft", "known_error": "In our tests on 44 magnetic insulators of 3d metals, HSE06 missed the measured gap, mostly an edge of absorption, by 0.7 eV on average, and was usually too wide."}, "notes": ["Whether the gap is direct is judged in the zone of the magnetic cell, which is twice as large as the crystal's primitive cell and folds its bands.", "If this gap lies between the filled and the empty d levels of Co, HSE06 may overstate it, since in pyrite it sets such levels over 1 eV farther apart than GW does (Zhang and Jiang, 2021, Front. Chem. 9, 747972).", "Excitations within a partly filled d shell can absorb light far below this gap.", "The remaining notes are on the crystal's structure and ground state.", "r²SCAN+U can choose the wrong magnetic order, or give one to a crystal that really has none."], "structure": {"cell": {"a": 5.779, "c": 8.102}, "sites": [["Ni", "4a", 0, 0.2489, 0], ["Co", "4b", 0.5, 0.2518, 0], ["Ga", "4c", 0.2533, 0.2533, 0.375], ["O", "8d", 0.0173, 0.264, 0.748], ["O", "8d", 0.2631, 0.486, 0.9868]], "relaxed_in": "r²SCAN+U (U = 2.4 eV on Ni and 2.3 eV on Co)", "starting_structure": "a guess, made by putting other elements into another crystal's structure, and relaxing or resizing it with learned potentials"}, "values": {"band_gap_eV": 3.38, "gap_type": "indirect", "least_direct_gap_eV": 3.52, "sizes_of_the_largest_moments_within_atomic_spheres_μB": {"Ni": 1.7}}, "ground_state": {"method": "r²SCAN+U", "program": "dft", "energy_above_hull_meV_per_atom": 0, "band_gap_eV": 2.16, "magnetic_order": "antiferromagnetic"}, "run_times": {"this_property": ["HSE06 single point with band energies (56 atoms, 8 k-points, bands at 7 k-points, spin-polarised): 2.3 min on 32 vCPUs (AMD EPYC)."]}}